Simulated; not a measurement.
{"formula": "La2NiGe", "space_group": "P2_1/m", "property": "plasma frequency and Fermi velocity", "method": {"name": "r²SCAN", "program": "The DFT code and BoltzTraP2 26.3.1", "known_error": "In our tests on 28 metals, its plasma frequencies missed the measured ones by 13% in the median and were mostly too high, most of all in the magnets Fe and FeSn, at 1.7 and 2.6 times the measured."}, "notes": ["BoltzTraP2 interpolated the bands from 5598 irreducible k-points. The sums over the Fermi surface are at 300 K, without spin–orbit coupling. The plasma frequency is Drude's, unscreened. All electrons are taken to have one mean free path λ, which isn't calculated. Correlations that make electrons heavier are left out."], "caution": "The crystal's structure or ground state is in some doubt; see the notes after the results.", "structure": {"cell": {"a": 6.105, "b": 4.349, "c": 8.197, "beta": 109.51}, "sites": [["La", "2e", 0.2287, 0.25, 0.4105], ["La", "2e", 0.2369, 0.25, 0.9555], ["Ni", "2e", 0.5481, 0.25, 0.7673], ["Ge", "2e", 0.6722, 0.25, 0.2952]], "relaxed_in": "r²SCAN", "starting_structure": "a calculated one from the Alexandria database"}, "values": {"plasma_frequency_eV": 2.11, "rms_fermi_velocity_1e5_m_per_s": 2.37, "resistivity_times_mean_free_path_1e-16_ohm_m2": 28.4, "lowest_plasma_frequency_eV": 1.81, "highest_plasma_frequency_eV": 2.46, "resistivity_times_mean_free_path_along_best_axis_1e-16_ohm_m2": 22.0, "resistivity_times_mean_free_path_along_worst_axis_1e-16_ohm_m2": 35.4}, "ground_state": {"method": "r²SCAN", "program": "dft", "energy_above_hull_meV_per_atom": 73, "magnetic_order": "none"}, "notes_on_the_results": {"notes": ["The plasma frequency is 2.46 eV at 18° from c, 2.00 along b and 1.81 at 18° from the normal to the bc plane, with a root mean square of 2.11. On their own k-mesh, these sums have 0.77 states per eV and atom at the Fermi level.", "The resistivity times λ is 22.0 × 10⁻¹⁶ Ω m² at 19° from c, 31.3 along b and 35.4 at 19° from the normal to the bc plane, with a harmonic mean of 28.4.", "The remaining notes are on the crystal's structure and ground state.", "Another structure of this formula, one built by analogy with a form of La₂NiBi, in space group Pnma, lies 72 meV per atom below the crystal."]}, "run_times": {"this_property": ["r²SCAN single point with band energies, 12 runs (8 atoms, 240 k-points): from 10 s (bands at 104 k-points) to 71 s (bands at 1,866 k-points) on 16 vCPUs, summing to 5.9 min.", "BoltzTraP2, band interpolation and Boltzmann transport, 4 runs (8 atoms, 5 bands): from 3 s (104 irreducible k-points) to 18 s (2,050 irreducible k-points) on 4 vCPUs (AMD EPYC), summing to 28 s.", "BoltzTraP2, band interpolation and Boltzmann transport (8 atoms, 5 bands, 5,598 irreducible k-points): 67 s on 32 vCPUs (AMD EPYC).", "Together these used 2.2 vCPU-hours."]}}